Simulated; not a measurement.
{"formula": "Ra2BiAt", "space_group": "R-3m", "property": "relaxed structure and formation energy", "method": {"name": "r²SCAN+rVV10", "program": "dft", "known_error": "On compounds with a large volume per atom in our tests, it missed measured formation enthalpies by 0.06 eV per atom and volumes by 1.7% on average."}, "notes": ["A learned potential took the relaxation's first steps, and DFT finished it. No distortion of lower symmetry was looked for, except any that an order of spins or orbitals brings, so the crystal may be unstable against one.", "The values with spin–orbit coupling rest on a further run, with no atom moved. All the others leave it out. In our tests on four compounds of Pb, formation energies lay 0.12 eV per atom below measured enthalpies on average without the coupling, and 0.03 below with it.", "The hull is built from a list of measured and predicted phases of these elements, in the same method. Most of those were relaxed by a learned potential and then loosely by DFT, which in a few left the potential's cell as it was.", "Our list of phases has no other structure of this formula, so none was compared.", "Nearly all the compounds of At and Ra from which the hull is built are copies of like elements' compounds, so a missing competing phase is likelier than usual.", "Spin–orbit coupling, left out unless a result names it, is strong in At. In our r²SCAN tests it raised four astatides' formation energies by 0.2 eV per At atom, lowered KAtF₄'s by as much, and narrowed the astatides' gaps by up to 0.9 eV.", "Its two gaps alone don't show whether spin–orbit coupling has inverted the bands.", "Without spin–orbit coupling, the gap in r²SCAN+rVV10 of a compound of Pb, Bi or Po can be far wider than the real one, as it is in PbTe and Bi₂Te₃.", "With spin–orbit coupling a gap in r²SCAN+rVV10 is usually too narrow, unless the bands are inverted, so it needn't be nearer the real one than the gap without."], "values": {"formation_energy_eV_per_atom": -1.384, "energy_above_hull_meV_per_atom": 0, "band_gap_eV": 1.01, "gap_is_direct": false, "least_direct_gap_eV": 1.02, "density_g_per_cm3": 6.99, "volume_Å3_per_atom": 51.76, "magnetic_order": "none", "formation_energy_with_spin_orbit_eV_per_atom": -1.328, "band_gap_with_spin_orbit_eV": 0.54, "least_direct_gap_with_spin_orbit_eV": 0.54, "dimensions_of_bonding": 3, "is_polar": false, "nearest_neighbours_Å": {"Ra–Bi": 3.57, "Ra–At": 3.9}, "neighbours": {"Ra": "3 Bi at 3.57 Å and 3 At at 3.90 Å", "Bi": "6 Ra at 3.57 Å [octahedron, angles 85 to 95°]", "At": "6 Ra at 3.90 Å [AtRa₆ octahedron, angles 85 to 95°]"}, "lowest_mixture_of_other_formulas": [{"formula": "Ra8Bi5At", "space_group": "I-4", "share_of_atoms": 0.7, "formation_energy_eV_per_atom": -1.183, "structure_is_by_analogy": true}, {"formula": "RaAt2", "space_group": "P-62m", "share_of_atoms": 0.3, "formation_energy_eV_per_atom": -1.79, "structure_is_by_analogy": true}], "energy_above_that_mixture_meV_per_atom": -19}, "structure": {"cell": {"a": 5.28, "c": 25.721}, "sites": [["Ra", "6c", 0, 0, 0.261], ["Bi", "3a", 0, 0, 0], ["At", "3b", 0, 0, 0.5]], "relaxed_in": "r²SCAN+rVV10", "before_relaxation": {"source": "a guess, made by putting other elements into another crystal's structure, with its cell estimated from like compounds, by learned potentials and a fit to DFT's volumes", "space_group": "R-3m", "cell": {"a": 5.348, "c": 25.128}, "sites": [["Ra", "6c", 0, 0, 0.2594], ["Bi", "3a", 0, 0, 0], ["At", "3b", 0, 0, 0.5]]}}, "notes_on_the_results": {"notes": ["The formation energy is relative to bcc Ra, rhombohedral Bi and solid At₂ (a calculated form, as the solid has never been made).", "The relaxed crystal is itself among the listed phases, one built by analogy with a form of Ba₂BiI.", "Astatine and radium have no stable isotopes, so this crystal is radioactive.", "No moments survive from a start with parallel spins.", "The band gap is indirect, from the zone-boundary point k = (0, 0.5, 1) to Γ. The least direct gap lies at Γ. Here k is in the reciprocal axes of the conventional cell."]}, "run_times": {"relaxation_and_ground_state": ["The learned potential PET-MAD, first guess at the structure, which DFT may not use (4 atoms): 7 s on 4 vCPUs (Intel Xeon).", "r²SCAN+rVV10 single point, 2 runs (4 atoms): 15 s (32 k-points) and 28 s (49 k-points, spin-polarised) on 4 vCPUs (Intel Xeon).", "r²SCAN+rVV10 relaxation, 2 runs (4 atoms): 37 s (196 k-points, 2 steps) and 2.9 min (108 k-points, 14 steps) on 4 vCPUs (Intel Xeon).", "r²SCAN+rVV10 single point with band energies, 2 runs (4 atoms, 49 k-points): 14 s (bands at 8 k-points) and 23 s (bands at 36 k-points) on 4 vCPUs (Intel Xeon).", "r²SCAN+rVV10+SOC single point with band energies (4 atoms, 32 k-points, bands at 7 k-points): 60 s on 4 vCPUs (Intel Xeon).", "r²SCAN+rVV10+SOC single point with band energies (4 atoms, 32 k-points, with a search for the band edges over many further k-points): 37 s on 16 vCPUs (Intel Xeon).", "Together these used 34 vCPU-minutes."]}}